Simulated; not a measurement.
{"formula": "YScCu", "space_group": "Pnma", "property": "optical response and colour of a metal", "method": {"name": "r²SCAN", "program": "dft", "known_error": "In our tests on 21 metals, its reflectance near 633 nm missed the measured one by 4 percentage points in the median, but by 19 to 28 in copper, TiN and AuAl₂, and in an earlier test by 38 in VN."}, "notes": ["The spectrum is that of independent particles, without local fields or spin–orbit coupling. The free electrons' damping isn't calculated, but taken as 0.1 eV. The transitions between bands are smeared by 0.1 eV, and their lifetimes, which would smooth peaks and dips, are left out.", "A reflectance is a flat surface's at normal incidence, and the colour is that of its mirror reflection in daylight. They and ε are means over polarisations. The film is free-standing and has that mean ε, and the sunlight is AM1.5G. The sphere is far smaller than the wavelength, and a value for a range is a mean over photon energy.", "r²SCAN puts the filled d bands of Cu too high, so any transitions from them begin too low, in a true metal by some tenths of an eV.", "The lowest plasmon is taken as the first energy at which ε₁ rises through zero with an ε₂ under 2, or under 5 if that zero is sharp. The strongest peak of energy loss can lie far higher."], "caution": "The crystal's structure or ground state is in some doubt; see the notes after the results.", "values": {"unscreened_plasma_energy_of_free_electrons_eV": 1.99, "least_unscreened_plasma_energy_over_polarisations_eV": 1.51, "polarisation_of_plasmon_and_onset": "along a", "lowest_plasmon_eV": 6.71, "interband_onset_eV": null, "reflectance_percent": {"450 nm": 48, "550 nm": 50, "633 nm": 53, "650 nm": 53}, "permittivity_at_633_nm": {"ε1": -2.1, "ε2": 16}, "interband_ε2": {"0.5 eV": 49, "0.75 eV": 35, "1 eV": 31, "1.25 eV": 28, "1.5 eV": 27, "2 eV": 16, "3 eV": 9.3, "5 eV": 6.3}, "plasmonic_quality_−ε1/ε2_at_633_nm": 0.13, "colour_CIELAB": {"L*": 76, "a*": 3, "b*": 3, "C*": 4}, "sunlight_absorbed_by_an_opaque_piece_percent": 46, "daylight_through_a_10_nm_film_percent": 32, "width_of_hyperbolic_range_eV": 0.0, "absorption_of_a_small_sphere_in_water_um2_per_um3": {"400 to 700 nm": 21, "700 to 1350 nm": 5.4}, "mean_interband_ε2_from_800_to_2500_nm": 32}, "structure": {"cell": {"a": 6.907, "b": 4.733, "c": 8.175}, "sites": [["Y", "4c", 0.0285, 0.25, 0.1732], ["Sc", "4c", 0.1347, 0.25, 0.5812], ["Cu", "4c", 0.2602, 0.25, 0.895]], "relaxed_in": "r²SCAN", "starting_structure": "a guess, made by putting other elements into another crystal's structure, and relaxing or resizing it with learned potentials"}, "ground_state": {"method": "r²SCAN", "program": "dft", "energy_above_hull_meV_per_atom": 0, "magnetic_order": "none"}, "notes_on_the_results": {"notes": ["The free electrons' plasma energy is 1.99 eV (2.6 along a, 1.7 along b and 1.5 along c). The plasmon is given for light polarised along a, where the crystal conducts best. That polarisation's ε₁ first rises through zero at 0.59 eV, but with an ε₂ of 37 that is too damped to count as a plasmon. The lowest zero that is sharp, or has little loss, is the plasmon at 6.71 eV. By axis, the lowest plasmons are: 6.71 eV (a zero at 0.59 eV is too damped) along a, 6.16 eV (a zero at 0.18 eV is too damped) along b and 6.22 eV along c.", "Up to 8 eV, the mean ε₂ of the transitions between bands has a local peak of 5.9 at 7.1 eV. For light polarised along a, the ε₂ of the transitions between bands is already over 1 at 0.3 eV, the lowest energy that is looked at, so no onset is given. A clear window, in which it stays under 1 just above the plasmon, is looked for only where the plasmon lies under 5 eV.", "At 633 nm, by axis, ε is −2.0 + 15i along a, 1.3 + 15i along b and −5.7 + 19i along c. Depending on the polarisation, it reflects 52% along a, 48% along b and 59% along c, a contrast of 12 points by the unrounded values.", "The absorption of a small sphere of it in water has no strong, clear peak between 0.5 and 5 eV, but rises to 81 μm² per μm³ by 5 eV. The sphere's plasmon needs ε₁ near −3.5 and a small ε₂.", "From 3.01 eV to 4.35 eV, ε₁ is negative for one polarisation and positive for another, and that is the widest of several such stretches. But to count as hyperbolic it has to be larger in size than ε₂ in both, and no such range is 0.05 eV wide. Within that stretch it comes nearest at 3.35 eV, where ε is −0.58 + 9.8i along a, 1.5 + 8.4i along b and −1.9 + 10i along c.", "The remaining notes are on the crystal's structure and ground state.", "Learned potentials relaxed some other structures of this formula and put them higher, and DFT didn't calculate them, so one may still be lower."]}, "run_times": {"this_property": ["r²SCAN single point with independent-particle optics (12 atoms, 224 k-points, 112-point k-mesh for the optics, 200 bands, k·p interpolation between the k-points): 2.5 min on 4 vCPUs (AMD EPYC)."]}}